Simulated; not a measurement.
{"formula": "KNa2P3O9", "space_group": "P-1", "property": "point defect", "of": {"defect": "F on O's site", "site": ["O", "2i", 0.3943, 0.1067, 0.2294]}, "method": {"name": "HSE06 supercell at one k-point, with the atoms held where r²SCAN left them after a search in PBEsol, and corrected for its size", "program": "VASP 6.6.1, with our DFT code for the band gap and the permittivities, and pydefect 0.10.1 for the correction"}, "notes": ["Only the nearest neighbours are listed, so longer bonds may be left out.", "The remaining notes are on the crystal's structure and ground state.", "The gap in r²SCAN is typically 20 to 30% too narrow, by our tests."], "caution": "Some of these results are doubtful; see the notes after them.", "structure": {"cell": {"a": 6.728, "b": 6.878, "c": 9.449, "alpha": 86.91, "beta": 70.04, "gamma": 75.55}, "sites": [["K", "2i", 0.1588, 0.4648, 0.1628], ["Na", "2i", 0.2274, 0.9273, 0.8294], ["Na", "2i", 0.2851, 0.2166, 0.4869], ["P", "2i", 0.237, 0.7448, 0.4763], ["P", "2i", 0.2931, 0.9547, 0.1942], ["P", "2i", 0.3746, 0.3877, 0.7811], ["O", "2i", 0.0623, 0.6496, 0.5671], ["O", "2i", 0.1492, 0.8723, 0.3503], ["O", "2i", 0.1576, 0.0042, 0.0963], ["O", "2i", 0.248, 0.2659, 0.7386], ["O", "2i", 0.2583, 0.5785, 0.8697], ["O", "2i", 0.3326, 0.867, 0.548], ["O", "2i", 0.3943, 0.1067, 0.2294], ["O", "2i", 0.4317, 0.5682, 0.3662], ["O", "2i", 0.479, 0.7483, 0.1264]], "relaxed_in": "r²SCAN", "starting_structure": "a measured one from the Crystallography Open Database"}, "values": {"host_band_gap_eV": 7.16, "stable_charges": [1, -1], "transition_levels": [{"charges": "+1/-1", "above_valence_band_eV": 4.6, "below_conduction_band_eV": 2.56}]}, "ground_state": {"method": "r²SCAN", "program": "our DFT code", "energy_above_hull_meV_per_atom": 1, "magnetic_order": "none"}, "notes_on_the_results": {"notes": ["Charges from +1 to −1 were calculated, in a supercell of 90 atoms whose images lie 10.8 Å apart. There, at one mean-value k-point, away from Γ, VASP relaxed 13 defect structures with PBEsol, and then, with r²SCAN, the best at each charge that the defect held. A relaxation stops, often at its first step in the second functional, once it is predicted to gain under 4 meV more in the first or 8 meV in the second, and that gain is counted. One that runs out of steps may have up to 50 meV left. The size correction (after Kumagai and Oba) uses a static permittivity of 5.4 to 6.7 by axis. Of three sites it is on the one that is lowest at a charge of +1, by 0.12 and 1.28 eV in PBEsol. Its other charges were started only there, and on another site its levels may differ. Of the nine sites that O has, only three were calculated.", "VASP then ran HSE06 on three of the defect's structures and on the perfect cell, with the atoms held. Those are the states that were stable in r²SCAN or might become so, and the hybrid hasn't tested any other charge. The valence-band top is the perfect cell's highest level, moved by r²SCAN's step from its k-point to the true top, and the gap of 7.2 eV is HSE06's by our DFT code.", "As the Fermi level rises through the gap, the defect's charge goes from +1 to −1. (+1/−1) lies 4.60 eV above the valence-band top and 2.56 eV below the conduction-band bottom. It takes more than one electron at once (negative U), and there the charge 0 lies 0.50 eV higher.", "Counting from the valence-band top, the study from r²SCAN's energies, in the same gap, has (+1/−1) at 4.52 eV.", "At a charge of +1, it has 1 P at 1.57 Å, where O had 1 P at 1.49 Å. At a charge of −1, it has 2 Na at 2.09 to 2.17 Å and 1 K at 2.45 Å, where O had 1 P at 1.49 Å and 1 Na at 2.36 Å (of which 1 P is now 2.67 Å away), and lies 1.1 Å off the site.", "HSE06 often makes so wide a gap too narrow, by a few tenths of an eV or, in the widest, by over 2 eV, so levels may lie further from one edge or both than is given, and one just inside the true gap may be missed."], "on_the_method": {"known_error": "Twenty donors' levels were 0.13 eV from measured ones on average, but the eight deeper than 0.1 eV were 0.3 off and the worst 1.2."}}, "run_times": {"this_property": ["Our DFT code, r²SCAN single point (30 atoms, 24 k-points): 23 s on 4 vCPUs (AMD EPYC).", "Our DFT code, HSE06 single point with band energies (30 atoms, 18 k-points, bands at 3 k-points): 2.1 min on 16 vCPUs (AMD EPYC).", "Our DFT code, r²SCAN single point with band energies (30 atoms, 60 k-points, bands at 4 k-points): 13 s on 16 vCPUs (AMD EPYC).", "Our DFT code, r²SCAN DFPT Γ-point phonons, permittivity and Born charges with their ground state (30 atoms, 24 k-points, further k-points of its own for the field's response): 87 s on 16 vCPUs (AMD EPYC).", "pydefect, finite-size charge corrections, 14 runs: 2 to 3 s each on 4 vCPUs, summing to 35 s.", "Its runs, timed or not, include those on the perfect crystal, and the semilocal search for the defect's structures."]}}